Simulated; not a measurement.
{"property": "core-level binding energies and their shifts (XPS)", "surface": "Ru(0001), with a full layer of H in fcc hollows", "species": "N (nitrogen atom), adsorbed whole. It is bonded to 3 Ru of the surface, in a hollow with no atom of the next layer beneath it. Within the slab 3 Ru–H bonds opened and 1 Ru–H bond formed.", "structure_from": "r²SCAN+rVV10 in our DFT code relaxed it, after a search with a learned potential. It's the lowest structure found in which the adsorbate stays whole, but the search also met a lower product of a reaction. In that functional it lies at -4.06 eV from the clean slab and the free adsorbate.", "series": ["Core levels after adsorption of single atoms on Ru(0001), with a full layer of H in fcc hollows, changing the element", "Core levels after adsorption of NHx on Ru(0001), with a full layer of H in fcc hollows, changing the number of H", "Core levels after adsorption of N on Ru(0001), changing how the surface is ended"], "slab": "The slab was cut from the bulk crystal, with 4 atomic layers. The lowest 2 are held at the bulk's places. Here its cell has 64 Ru, 16 H and N in all, on 1.01 nm², which makes 0.99 of the added species per nm².", "definition": "A binding energy is the energy that takes one electron out of that atom's core shell, with the other electrons relaxed and the nuclei held, as in the main line of an X-ray photoelectron spectrum (XPS). It counts from the Fermi level. For a shift from a gas, the clean face's work function is added. A shift is this line less the other, so that a positive one is a higher binding energy. Its initial-state part is the change in the depth of the shell's Kohn–Sham level without a hole, and its final-state part is the rest, which is negative where the hole is better screened. Satellites, multiplets and vibrations are left out.", "method": "Plane-wave PAW DFT in VASP 6.6.1, in r²SCAN, RPBE and PBEsol, all on that one structure, with a cutoff of 450 eV, real-space projectors, Gaussian smearing of 0.15 eV, a shifted 3×3 mesh, and the Coulomb kernel cut off across the vacuum. The PAW files are Ru, H and N_GW. Each energy is the difference of two self-consistent total energies, with and without the hole (ΔSCF). The hole is spherical and has no spin, and the rest of the core is frozen. The runs have no spin. The electron goes to the Fermi level. Our own classical correction, for a charge and its mirror image with the calculated dipole, takes out the repulsion of the hole's periodic images. Charges are Bader's, from critic2, and count the hole's own. They're only a rough guide to a shift, since a hole makes its atom's basin swell, and the border between two atoms of one element moves easily. So a species' gain of Bader electrons overstates what the hole draws from the slab, most of all where its atom is bonded to the surface. A bond here is a distance within about 0.4 Å of the sum of two covalent radii.", "scale": "The calculation gives only differences, so each functional is made to match one measured line of each element, which no shift depends on: N 1s at 405.52 eV in NH3 gas (as given by Jana and Herbert, 2023); Ru 3d5/2 at 280 eV from the Fermi level in ruthenium (as given by the X-Ray Data Booklet).", "known_errors": "Our lab check was on faces of metals, clean and with atoms or small molecules. r²SCAN missed 19 measured shifts of the substrate's own top atoms by 0.07 eV on average, or 20% of their mean size (RPBE by 0.06 eV and PBEsol by 0.06 eV), and by 0.1 at most, and had the right sign in 15 of the 15 of 0.2 eV or more. It missed 34 binding energies by 0.20 eV on average, or 0.05% (RPBE by 0.26 eV and PBEsol by 0.27 eV), and by 0.7 at most. In a change of those from one species or surface to another it missed by 0.29 eV, or 23% of the changes' mean size. That met our own marks. On the molecules by which we chose the PAW files, r²SCAN's shifts differed on average from those of all-electron PySCF, whose whole core relaxes, by 0.04 eV for N (1%; 8 molecules; 0.02 eV in the final-state part alone) and 0.34 eV for Ru (5%; 3 molecules; 0.07 eV in the final-state part alone). In tests on Al, Cu or Ru, a line moved by 0.02 eV on average and 0.07 at most with the holes twice as far apart, at the same coverage (6 holes, in PBEsol); by 0.01 eV on average and 0.02 at most with a finer k-mesh (6 holes, in PBEsol); by 0.04 eV on average and 0.14 at most with a cutoff of 600 eV and exact projectors (6 holes, in r²SCAN). At the top of a tall species the holes' distance moved one by 0.11 eV. No thicker slab of a metal was tested. No shift of a surface species from a free molecule was checked against measurements, and such a one also has the error of the face's vacuum level. The lines are for this coverage, and include the field of the species in the other cells. In three PBEsol tests outside metals, a quarter of the coverage moved a line by 0.14 to 0.37 eV, or 14 to 27% of the species' change to the vacuum level. A line also depends on its structure: bonds 0.02 Å shorter moved one molecule's Hf 4f by 0.22 eV.", "substrate": {"about": "Its own lines are of a hole in a supercell of 96 atoms of the bulk crystal, at the slab's calculated lattice. The scales' crystals have lattices of their own, so even a pure metal's line can differ a little from the one that sets its scale.", "binding_energy_eV": {"Ru 3d5/2": {"r²SCAN": 279.99, "RPBE": 280.0, "PBEsol": 279.99}}, "clean_face's_work_function_eV": {"r²SCAN": 5.0, "RPBE": 4.84, "PBEsol": 5.03}, "work_function_with_the_species_in_r²SCAN_eV": 5.14}, "lines": [{"line": "N 1s", "atom": "N1", "which_is": "N, bonded to 3 Ru of the surface", "atoms_like_it_with_itself": 1, "bond_lengths_ang": {"surface Ru": [1.95, 1.95, 1.95]}, "height_over_the_clean_face's_outermost_heavy_atom_ang": 1.3, "binding_energy_eV": {"r²SCAN": 396.47, "RPBE": 396.6, "PBEsol": 396.82}, "shifts": [{"from": "free NH3's N bonded to 3 H", "eV": {"r²SCAN": -4.04, "RPBE": -4.08, "PBEsol": -3.67}, "initial-state_part_in_r²SCAN_eV": 2.0, "final-state_part_in_r²SCAN_eV": -6.04}], "in_r²SCAN": {"bader_charge_without_and_with_the_hole_e": [-0.73, -0.84], "species'_gain_of_bader_electrons_with_the_hole": 1.11, "correction_for_the_hole's_images_already_included_eV": 0.0}}, {"line": "Ru 3d5/2", "atom": "Ru2", "which_is": "surface Ru bonded to 2 H and 9 Ru, and to N of the species", "atoms_like_it_with_itself": 3, "bond_lengths_ang": {"H": [1.86, 1.87], "Ru": "2.61 to 2.75", "species N": [1.95]}, "height_over_the_clean_face's_outermost_heavy_atom_ang": 0.1, "binding_energy_eV": {"r²SCAN": 279.93, "RPBE": 279.94, "PBEsol": 279.91}, "shifts": [{"from": "the substrate's own line", "eV": {"r²SCAN": -0.07, "RPBE": -0.06, "PBEsol": -0.08}, "initial-state_part_in_r²SCAN_eV": -0.02, "final-state_part_in_r²SCAN_eV": -0.05}], "in_r²SCAN": {"bader_charge_without_and_with_the_hole_e": [0.34, -0.01], "correction_for_the_hole's_images_already_included_eV": 0.0}}, {"line": "Ru 3d5/2", "atom": "Ru3", "which_is": "surface Ru bonded to 4 H and 9 Ru", "atoms_like_it_with_itself": 1, "bond_lengths_ang": {"H": [1.59, 1.78, 1.81, 1.81], "Ru": "2.70 to 2.75"}, "height_over_the_clean_face's_outermost_heavy_atom_ang": 0.1, "binding_energy_eV": {"r²SCAN": 279.93, "RPBE": 279.94, "PBEsol": 279.87}, "shifts": [{"from": "the substrate's own line", "eV": {"r²SCAN": -0.07, "RPBE": -0.06, "PBEsol": -0.12}, "initial-state_part_in_r²SCAN_eV": -0.17, "final-state_part_in_r²SCAN_eV": 0.1}], "in_r²SCAN": {"bader_charge_without_and_with_the_hole_e": [0.19, -0.17], "correction_for_the_hole's_images_already_included_eV": 0.0}}], "agreement_of_the_functionals": {"shifts_whose_sign_they_agree_on": 1, "shifts_whose_sign_they_disagree_on": 0, "other_shifts_within_0.1_eV_of_zero_in_one_or_more": 2, "their_mean_span": "0.16 eV, or 12% of the shifts' mean size"}, "clean_face's_top_atoms'_binding_energies_in_r²SCAN_eV": ["Ru bonded to 3 H and 9 Ru, 0.0 Å deep: 279.77", "Ru bonded to 12 Ru, 2.1 Å deep: 280.10"], "structure": {"about": "In Å, with z along the outward normal. The atoms with lines are numbered, and the rest of the species and the slab's nearest atoms follow.", "cell_ang": [[10.788, 0.0, 0.0], [-5.394, 9.343, 0.0], [0.0, 0.0, 19.0]], "atoms": ["N1 0.00 0.00 0.00", "Ru2 -0.02 -1.51 -1.23", "Ru3 2.72 -1.57 -1.18", "H 2.71 -1.56 0.41", "H 4.05 -2.34 -0.29", "H 1.36 -2.35 -0.28", "H 2.71 0.00 -0.28", "H -1.37 -2.34 -0.26", "Ru -1.32 0.76 -1.22", "Ru 1.30 0.78 -1.23", "Ru -1.35 -0.78 -3.42", "Ru 1.35 -0.78 -3.42", "Ru 4.06 -3.92 -1.33", "Ru 5.42 -1.56 -1.33", "Ru 2.69 -3.11 -3.41", "Ru 4.04 -0.77 -3.41", "Ru -2.73 -1.58 -1.31", "Ru 0.00 -3.11 -3.43", "Ru 1.33 -3.91 -1.32", "Ru 4.05 0.80 -1.32", "Ru -1.34 -3.88 -1.31", "H 1.34 2.36 -0.26", "H -2.73 0.00 -0.27", "H -1.36 2.36 -0.27", "H 2.70 -4.67 -0.29", "H 5.39 0.00 -0.29", "H 0.00 -4.67 -0.27"]}, "run_times": ["the ground state of a slab in VASP, in PBEsol and then RPBE and then r²SCAN (81 atoms): 1,391 s on 16 vCPUs (AMD EPYC).", "a core hole of a slab in VASP, in PBEsol and then RPBE and then r²SCAN, 3 runs (81 atoms): 1,389 to 1,640 s each on 16 vCPUs (AMD EPYC, Intel Xeon)."]}